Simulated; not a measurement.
{"formula": "Dy4B4O11F2", "space_group": "C2/c", "property": "effective masses", "method": {"name": "r²SCAN without spin–orbit coupling or phonons, as the bare bands' conductivity masses, averaged over each edge's carriers at 300 K", "program": "Our DFT code and BoltzTraP2 26.3.1"}, "notes": ["A carrier's mass is the harmonic mean over directions.", "The distance to the next band is the least at one k-point, among the states within 0.1 eV of the edge.", "Real 4f levels, which are left out, can lie within the gap, and then take the place of a band edge.", "Coordinates of k are in the reciprocal axes of the conventional cell.", "The remaining notes are on the crystal's structure and ground state.", "Dy is calculated as trivalent, with its 4f electrons held in the core, so their moment and levels are left out. Its PAW file is pslibrary's, regenerated with an added f projector that was set by agreement with VASP.", "The gap in r²SCAN is usually too narrow, but the 4f levels that are left out, above all Pr's and Tb's, can really lie inside a wide gap, and make the real one narrower still."], "caution": "Some of these results are doubtful; see the notes after them.", "structure": {"cell": {"a": 13.363, "b": 4.577, "c": 13.592, "beta": 91.44}, "sites": [["Dy", "8f", 0.0589, 0.0205, 0.3702], ["Dy", "8f", 0.2194, 0.0174, 0.1304], ["B", "8f", 0.0936, 0.4761, 0.2135], ["B", "8f", 0.0962, 0.4562, 0.5229], ["O", "4e", 0, 0.3412, 0.25], ["O", "8f", 0.0797, 0.164, 0.5336], ["O", "8f", 0.0873, 0.3633, 0.1044], ["O", "8f", 0.0978, 0.217, 0.7233], ["O", "8f", 0.1157, 0.4377, 0.9316], ["O", "8f", 0.1766, 0.3154, 0.2565], ["F", "8f", 0.2306, 0.0275, 0.4218]], "relaxed_in": "r²SCAN", "starting_structure": "a calculated one from the Materials Project"}, "values": {"electron_mass_mₑ": 2.5, "electron_masses_by_direction_mₑ": {"at 3° from the normal to the bc plane": 1.6, "along b": 2.2, "at 3° from c": 9.7}, "electron_density_of_states_mass_mₑ": 5.5, "effective_density_of_conduction_states_at_300_K_per_cm3": 3.2e+20, "conduction_bottom_at": "near k = (0.31, 0.31, −0.22)", "distance_to_the_next_conduction_band_eV": 0.02, "hole_mass_mₑ": 5.3, "hole_masses_by_direction_mₑ": {"along a": 2.3, "along b": 9.6, "along c": 30}, "hole_density_of_states_mass_mₑ": 7.6, "effective_density_of_valence_states_at_300_K_per_cm3": 5.3e+20, "valence_top_at": "near k = (1, 0.11, 0)", "distance_to_the_next_valence_band_eV": 0.0}, "ground_state": {"method": "r²SCAN", "program": "our DFT code", "energy_above_hull_meV_per_atom": 34, "magnetic_order_without_4f_moments": "none"}, "notes_on_the_results": {"on_the_method": {"known_error": "We have no test on bands as narrow as its holes', whose masses depend strongly on the functional, and whose real carriers often hop as small polarons."}}, "run_times": {"this_property": ["Our DFT code, r²SCAN single point with band energies, 6 runs (42 atoms, 24 k-points): from 16 s (bands at 43 k-points) to 77 s (bands at 320 k-points) on 16 vCPUs (AMD EPYC), summing to 4.9 min.", "Our DFT code, r²SCAN single point with band energies (42 atoms, 24 k-points, bands at 2 k-points): 19 s on 4 vCPUs (AMD EPYC).", "BoltzTraP2, band interpolation and Boltzmann transport (42 atoms, 11 bands, 587 irreducible k-points): 22 s on 4 vCPUs (Intel Xeon).", "Together these used 81 vCPU-minutes."]}}